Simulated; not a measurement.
{"formula": "GaSiSe", "space_group": "R-3m", "property": "electronic permittivity and Born charges", "method": {"name": "HSE06 perturbation theory, with the ions held, on the structure from r²SCAN+rVV10", "program": "dft", "known_error": "In our tests of HSE06 on 19 crystals without moments, the electronic permittivity was typically 2% from the measured one, and at worst 35% too low."}, "notes": ["The indices and the reflectance, at normal incidence, hold well below the gap and above the vibrations, and the polarisability is by Clausius and Mossotti's relation. A single permittivity is a mean over directions, and the single index and the reflectance follow from the mean electronic permittivity. The principal indices are listed lowest first, and the birefringence is their spread.", "Tensors have x along a and y in the plane of a and b, and a Born tensor is that of the atom at its site's listed position, with a row for each direction of the field.", "The structure's stability wasn't tested in HSE06.", "The remaining notes are on the crystal's structure and ground state.", "The gap in r²SCAN+rVV10 is typically 20 to 30% too narrow, by our tests."], "caution": "Some of these results are doubtful; see the notes after them.", "values": {"electronic_permittivity": 7.7, "refractive_index": 2.77, "principal_refractive_indices": [2.554, 2.879, 2.879], "birefringence": 0.325, "reflectance_below_the_gap": 0.221, "electronic_polarisability_Å3_per_formula_unit": 11.5, "electronic_permittivity_tensor": [[8.29, 0, 0], [0, 8.29, 0], [0, 0, 6.52]], "born_charges_e": [{"site": "Ga", "mean": 2.05, "tensor": [[2.43, 0, 0], [0, 2.43, 0], [0, 0, 1.28]]}, {"site": "Si", "mean": -0.15, "tensor": [[-0.07, 0, 0], [0, -0.07, 0], [0, 0, -0.3]]}, {"site": "Se", "mean": -1.9, "tensor": [[-2.36, 0, 0], [0, -2.36, 0], [0, 0, -0.98]]}]}, "structure": {"cell": {"a": 3.801, "c": 33.32}, "sites": [["Ga", "6c", 0, 0, 0.2503], ["Si", "6c", 0, 0, 0.1785], ["Se", "6c", 0, 0, 0.3825]], "relaxed_in": "r²SCAN+rVV10", "starting_structure": "a calculated one, made by putting other elements into a structure from the Materials Project or the Crystallography Open Database and relaxing it with the learned potential PET-OMat"}, "ground_state": {"method": "r²SCAN+rVV10", "program": "dft", "energy_above_hull_meV_per_atom": 4, "magnetic_order": "none"}, "notes_on_the_results": {"notes": ["Those differ slightly, which adds to the error of any difference between the runs, and can by itself fail a check.", "The field's k-mesh was a little too coarse. So HSE06's response is corrected by two thirds of the change that r²SCAN shows from that mesh to a converged one, since HSE06's electronic permittivity changed by about that share in our tests. Uncorrected, the mean electronic permittivity is 7.55.", "Where the gap without exact exchange is narrow or closed, as it is here, HSE06's electronic permittivity can be far off."]}, "run_times": {"this_property": ["HSE06 single point (6 atoms, 100 k-points): 9 s on 16 vCPUs (AMD EPYC).", "HSE06 DFPT permittivity and Born charges with their ground state (6 atoms, 100 k-points): 7.8 min on 16 vCPUs (AMD EPYC).", "r²SCAN DFPT permittivity and Born charges with their ground state (6 atoms, 100 k-points): 2.7 min on 4 vCPUs (Intel Xeon).", "r²SCAN DFPT permittivity and Born charges with their ground state (6 atoms, 169 k-points, 392-point k-mesh for the density and further k-points of its own for the field's response): 29 s on 16 vCPUs (AMD EPYC).", "Together these used 2.4 vCPU-hours."]}}